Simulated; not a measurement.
{"formula": "NaZnVF6", "space_group": "P-31c", "property": "refractive index and optical absorption", "method": {"name": "r²SCAN+U by independent particles, moved to HSE06's gap, without excitons, local fields, phonons or spin–orbit coupling", "program": "dft", "known_error": "We have no test on magnets, and in our tests on 54 other crystals with direct gaps over 1.2 eV, it missed the refractive index measured below the gap by 3% on average."}, "notes": ["In a magnet one shift for all transitions is crude, and those within an ion's own shell, which colour many such crystals, are missing.", "The onsets share the error of HSE06's gap. In our tests on 44 magnetic insulators of 3d metals, HSE06 missed the measured gap, mostly an edge of absorption, by 0.7 eV on average, and was usually too wide.", "The remaining notes are on the crystal's structure and ground state.", "In our tests on five chlorides and bromides, the gap in r²SCAN with a U was up to 1.5 eV too narrow. We have tested no fluoride, whose gap may be several eV too narrow.", "r²SCAN+U can choose the wrong magnetic order, or give one to a crystal that really has none."], "caution": "Some of these results are doubtful; see the notes after them.", "values": {"refractive_index_at_long_wavelengths": 1.46, "electronic_permittivity": 2.14, "refractive_index_at_589_nm": 1.47, "refractive_index_at_589_nm_by_polarisation": {"across c": 1.49, "along c": 1.44}, "birefringence_at_long_wavelengths": 0.043, "birefringence_at_589_nm": 0.045, "abbe_number": 71, "onset_of_direct_absorption_at_1_per_μm_eV": 3.92, "onset_above_band_gap_eV": 0.25, "onset_of_direct_absorption_at_10_per_μm_eV": 7.16, "direct_absorption_at_589_nm_per_μm": 0, "efficiency_of_an_ideal_solar_cell_0.5_μm_thick_by_direct_absorption_percent": 0.2}, "structure": {"cell": {"a": 5.263, "c": 9.563}, "sites": [["Na", "2b", 0, 0, 0], ["Zn", "2c", "1/3", "2/3", 0.25], ["V", "2d", "2/3", "1/3", 0.25], ["F", "12i", 0.0126, 0.3639, 0.6403]], "relaxed_in": "r²SCAN+U (U = 1 eV on V)", "starting_structure": "a calculated one from the Alexandria database"}, "ground_state": {"method": "r²SCAN+U", "program": "dft", "energy_above_hull_meV_per_atom": 20, "magnetic_order": "ferromagnetic", "kind_of_order_is_decided_in_this_method": false}, "notes_on_the_results": {"notes": ["Every transition is moved up by 1.82 eV, which makes the least direct gap 3.72 eV, as in HSE06. The band gap in HSE06 is 3.67 eV, and without phonons nothing is absorbed between the two.", "The transition across r²SCAN+U's least direct gap, at Γ, is forbidden or nearly so: its Kane energy 2|p|²/m is under 0.01 eV. No transition at that point up to 3.0 eV higher has a mean Kane energy of 1 eV.", "Some polarisation reaches 1 per μm at 3.90 eV, but from 3.96 to 6.08 eV none does, and only at 6.39 eV do they all. By axis, it is first reached at 3.90 eV across c and 6.39 eV along c. In between, the strongest absorption falls back to 0.00 per μm, at 4.10 eV.", "Up to 11 eV, the mean ε₂, smoothed by 0.1 eV, has peaks of 0.21 at 6.4 eV, 0.43 at 7.8 eV, 0.64 at 8.8 eV and 3.1 at 10.4 eV.", "A weaker band lies below the main absorption, and the onset at 1 per μm may be either's.", "The remaining notes are on the crystal's structure and ground state.", "The magnetic order is undecided, since the lowest states are too close to rank with confidence."]}, "run_times": {"this_property": ["HSE06 single point with band energies (18 atoms, 48 k-points, bands at 2 k-points, spin-polarised): 78 s on 16 vCPUs (Intel Xeon).", "r²SCAN+U single point with independent-particle optics (18 atoms, 196 k-points, 140 bands, k·p interpolation between the k-points, spin-polarised): 48 s on 16 vCPUs (Intel Xeon).", "r²SCAN+U single point with independent-particle optics (18 atoms, 196 k-points, 1 k-point for the optics, 36 empty bands, spin-polarised): 29 s on 16 vCPUs (Intel Xeon).", "Together these used 41 vCPU-minutes."]}}